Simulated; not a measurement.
{"title": "A matched pair for the selective deposition of Mo: Mo(NtBu)₂(NMe₂)₂, with SiMe₂(NMe₂)₂ as the inhibitor, on W(110) and on Si₃N₄", "precursor": "Mo(NtBu)₂(NMe₂)₂ [bis(tert-butylimido)bis(dimethylamido)molybdenum]", "inhibitor": "SiMe₂(NMe₂)₂ [bis(dimethylamino)dimethylsilane]", "co-reactant": "H₂ [hydrogen]", "series": ["Selective deposition: each precursor, after SiMe₂(NMe₂)₂ [bis(dimethylamino)dimethylsilane], on two surfaces. The first is bare W(110), and the second is amorphous Si₃N₄ with 4.3 NH₂ and 4.3 NH per nm²", "Selective deposition: Mo(NtBu)₂(NMe₂)₂ [bis(tert-butylimido)bis(dimethylamido)molybdenum], after each inhibitor, on two surfaces. The first is bare W(110), and the second is amorphous Si₃N₄ with 4.3 NH₂ and 4.3 NH per nm²"], "method": "Plane-wave PAW DFT, on periodic slabs. Learned potentials quenched any glass and proposed the poses and paths, and r²SCAN+rVV10 refined the lowest, so it gives the structures, bond lengths and charges. The other functionals' energies are single points on those structures, with hybrids only where the slab has a gap. A lower pose or path may exist, and only a few sorts of first reaction were searched. On a layer those were up to three sorts at what is left of the surface, and one attack on the inhibitor.", "known_errors": "Such calculations failed our test of whether they predict a measured selectivity. A kinetic rule, which we fixed beforehand, turned their energies into a call of growth on one surface, on the other, or with no selectivity. It was right for 22 of 50 published cases (44%), where always saying “no selectivity” is right for 25. Of the 25 selective cases it got 6 and had 3 backwards, and it called 9 of the other 25 selective. Where all the functionals agreed it was right for 19 of 38. On 24 further cases it got 11, as does that same guess. This tests the slabs, the energies and that rule together, and says nothing of any one energy's accuracy. The simpler comparisons of rates that are given here weren't tested themselves, and neither they nor the methods' agreement should be read as a forecast of whether or where a film grows. Each surface is one small, ideal patch, which is taken to stay as it is. A rate is that of the most reactive site that was found, however scarce, so a face with few such sites can seem as reactive as one with many. Steps, grain boundaries, dirt, later reactions, the precursor's decomposition in the gas and the growth of nuclei are left out, so a ratio of first steps' rates isn't a film's selectivity. This method's transition states missed our check against measurements: r²SCAN+rVV10 put 18 of 19, mostly of small molecules on silicon and metals, lower against the gas than experiments do, and was off by 0.38 eV on average (76% of their mean size, or 3.7 decades in a rate at 250 °C), and rev-vdW-DF2 by 0.30 eV (59%). A second check judged r²SCAN+rVV10's mean errors by pass marks that we fixed beforehand. Its measurements are mostly of small molecules, and its desorptions mostly of weakly bound ones, near 200 K. The 55 free-energy barriers to desorption from metals were 22% off, mostly too high, which passes, but is no better than guessing one value for all (rev-vdW-DF2 was 30% off, mostly too low, and misses). Without Au and Ag r²SCAN+rVV10's error is 32%, which would miss. The 31 on bare oxides and graphite were 18% off, which passes (rev-vdW-DF2 was 29% off, and misses). The 20 prefactors of desorption were 1.5 decades off, mostly too high, which only just passes, but is no better than guessing one value for all. The 16 free-energy barriers to a first reaction on metals were 26% off, mostly too low, which misses (rev-vdW-DF2 was 26% off, mostly too low, and misses). The 14 free-energy barriers to a layer's decomposition on metals were 51% off, mostly too high, which misses, and is no better than guessing one value for all (rev-vdW-DF2 was 50% off, and misses). The worst was four times too high, in a perfect layer that left its fragments no free site, and 3 more layers gave no value. The 10 chances that a precursor reacts at a collision were 4.2 decades off, too high in 8, which misses, and is no better than guessing one value for all (rev-vdW-DF2 was 4.0 decades off, too high in 8, and misses). About half of those references are our estimates from the dose that saturates a face, whereas the calculation is for its best site. The 12 chances that H₂ or CH₄ reacts at a collision with a metal were 1.6 decades off, too high in 12, which passes (rev-vdW-DF2 was 1.0 decades off, too high in 10, and passes). The 43 full layers' densities were 27% off, which misses. On metals the outcome was right for 42 of 43 molecules that react on heating, and 18 of 27 that leave whole, which misses. Another 5 of its slowest cases hadn't ended. No rate was checked for a precursor of Mo, Ru or Hf, on a native oxide, or for any precursor on a layer. The Si₃N₄ slab isn't in its lowest form. The values here count from the slab as it was prepared, unless they say otherwise.", "definitions": "Energies are electronic ones, in eV, with no zero-point term. A binding energy, a top and a reaction energy count from the surface and the molecule apart, and are negative where they lie lower. A reaction's top is its highest saddle, or what stands in for one, and its products may lie higher still. Its barrier is that top above the whole molecule's bound state, as it's given. No barrier was searched between that state and the gas or a path's start, so the desorption barrier is taken as the binding's size. A reaction's values are those of the site where its path was followed, and its product may lie lower at another. A table of the fastest reaction's rates takes each method's own fastest at each temperature. But on a layer each reaction's way in from the gas was followed too, and gives the top where it's the harder step. A layer's loss counts from the intact layer, with any co-reactant apart. It's that of one of the better-held molecules, so a weaker one may go sooner, and the last ones later. A method that has no value for it is given r²SCAN+rVV10's in the fates. Those and the uptakes are a freshly dosed layer's, before any co-reactant. A star marks what is bound to the surface, and ·H a molecule or ligand that has taken up a hydrogen.", "rates": {"about": "Rates are by transition-state theory, from each named method's energies on r²SCAN+rVV10's structures, with a value for each temperature. The spread is the range of the methods' logarithms. rev-vdW-DF2 and optB88-vdW are close kin, so their agreement shows little. Gases are ideal, with their translation, rigid rotation, symmetry number and spin. Calculated vibrations are r²SCAN+rVV10's harmonic ones, of the whole molecule and of the surface's light atoms that it engages. A small imaginary one counts as real, and any under 50 cm⁻¹ is raised to that. Estimated vibrations come from a rule of ours, which turns a gas's rigid motions into soft vibrations and is fitted to calculated ones, so their prefactors are only typical ones. On 919 calculated states, most of them outside that fit, it misses the free energy's thermal part by 12% on average (about 13-fold in a rate at 280 °C), and by far more with bulky ligands, so it's shifted to match a like calculated state where there is one. For a bulky precursor that is bonded or reacting on an insulator's layer, that shift instead comes from fits of ours to how tightly its structure is held, made on about 4,000 calculated states. With each face left out in turn, they miss those states' thermal part by 5% on average (about threefold in a rate at 250 °C). They're less sure in the most crowded states, and at a top that is no saddle. On a conductor's layer the same fits are used, and are less sure, since they were made on insulators. They're corrected there by half of their mean miss on the clean face, for that precursor or else for others. Every site is taken to cover 0.2 nm², to match the calculated one, to ignore its neighbours and to trap each molecule that strikes it while it's empty. Desorption follows from that by detailed balance. “At once” marks a constant over kT/h, about 10¹³ s⁻¹, where this theory fails and no spread is given. A reaction's rate is how fast an unreacted site is converted for good, if that were its only reaction. A product can fall back until its by-product leaves, or until a further step uses it up, which is assumed to take a second. Only the time that a site spends unreacted is counted, so a rate can exceed that step's. A layer's group that leaves as a molecule counts as lost only once it's in the gas. An H atom that splits off an arriving molecule on a metal is assumed not to return. The rate includes the wait for a molecule, so it can't exceed the collisions, and methods that all reach that limit may still differ on the barrier. Tunnelling, other conformers and a weakly bound molecule's free gliding are left out, so the spread isn't the whole error. These are single steps on an ideal face, and not rates of growth.", "celsius": [150, 250, 350], "pressures_Pa": {"precursor": 10, "inhibitor": 100, "co-reactant": 100}}, "surfaces": {"W(110)": {"is": "bare W(110)", "work_function_eV": {"r²SCAN+rVV10": 4.99}}, "Si₃N₄": {"is": "amorphous Si₃N₄ with 4.3 NH₂ and 4.3 NH per nm²", "note": "This is one patch of 1.2 nm² of one glass, whose sites differ from each other and from other patches'. Its top has tetrahedra that share an edge, which may be unusually reactive.", "slab's_band_edges_from_the_vacuum_eV": {"r²SCAN+rVV10": {"highest_filled": -4.53, "lowest_empty": -0.76}, "HSE06-D3(BJ)": {"highest_filled": -5.15, "lowest_empty": -0.75}}}}, "precursor_on_the_clean_surfaces": {"W(110)": {"cell": "1.48 nm², 84 atoms before the gas, 3×3 k-points and 510 eV", "whole_molecule": {"held_by": "4 bonds between its N and the face's W and 4 bonds between its Mo and the face's W", "shortest_distances_Å": {"its N to the face's W": 1.96, "its Mo to the face's W": 2.66}, "its_most_stretched_bond": "Mo–N, by 19%", "bader_charge_of_the_bound_molecule_e": -1.73, "binding_energy_eV": {"r²SCAN+rVV10": -5.56, "rev-vdW-DF2": -4.83, "optB88-vdW": -4.79, "spread": "0.77 eV (14%)"}, "vibrations": "calculated", "desorption": {"log10_prefactor_per_second_at_250_C": 24.5, "log10_rate_constant_per_second": {"r²SCAN+rVV10": [-42.0, -29.3, -20.7], "rev-vdW-DF2": [-33.3, -22.2, -14.7], "optB88-vdW": [-32.8, -21.8, -14.4], "spread": [9.2, 7.5, 6.3]}}}, "fastest_reaction_by_r²SCAN+rVV10_at_250_C": {"equation": "Mo(NtBu)₂(NMe₂)₂ → C₁₂H₂₉MoN₄* + H*, by C–H scission", "doubts": ["Some of these results are doubtful; see the notes after them."], "sort": "scission of one of its C–H bonds", "lengths_at_its_top_Å": {"C–H, parting": 1.54}, "bader_charge_of_the_gas's_atoms_at_its_end_e": -2.61, "barrier_eV": {"r²SCAN+rVV10": 0.4, "rev-vdW-DF2": 0.39, "optB88-vdW": 0.47, "spread": "0.08 eV (20%)"}, "reaction_energy_eV": {"r²SCAN+rVV10": -6.6, "rev-vdW-DF2": -5.7, "optB88-vdW": -5.53, "spread": "1.07 eV (16%)"}, "vibrations": "calculated and estimated", "log10_prefactor_per_second_at_250_C": 13.1, "notes_on_the_results": {"doubts": ["Its reaction energy is that of a lower form of the product, to which no way was calculated."]}}, "log10_rate_of_the_fastest_reaction_per_site_per_second": {"r²SCAN+rVV10": [4.2, 4.1, 4.1], "rev-vdW-DF2": [4.2, 4.1, 4.1], "optB88-vdW": [4.2, 4.1, 4.1], "spread": [0.0, 0.0, 0.0]}, "other_reactions": [{"equation": "Mo(NtBu)₂(NMe₂)₂ → Mo(NtBu)₂(NMe₂)* + NMe₂*", "doubts": ["Some of these results are doubtful; see the notes after them."], "r²SCAN+rVV10": {"reaction_energy_eV": -6.08}, "notes_on_the_results": {"doubts": ["One of its bonds parts where no saddle was located, so its saddle is that of another stage.", "Its saddle is very loose, or another motion's."]}}, {"equation": "Mo(NtBu)₂(NMe₂)₂ → Mo(NtBu)(NMe₂)₂* + NtBu*", "doubts": ["Some of these results are doubtful; see the notes after them."], "r²SCAN+rVV10": {"reaction_energy_eV": -6.84}, "notes_on_the_results": {"doubts": ["One of its bonds parts where no saddle was located, so its saddle is that of another stage."]}}]}, "Si₃N₄": {"cell": "2.33 nm², 210 atoms before the gas, 1×1 k-points and 510 eV", "whole_molecule": {"held_by": "no bond or hydrogen bond, going by distances", "shortest_distances_Å": {"its Mo to the face's H": 3.03}, "bader_charge_of_the_bound_molecule_e": -0.01, "binding_energy_eV": {"r²SCAN+rVV10": -1.11, "rev-vdW-DF2": -0.93, "optB88-vdW": -1.3, "HSE06-D3(BJ)": -1.22, "ωB97M-V": -1.21, "spread": "0.37 eV (33%)"}, "vibrations": "calculated", "desorption": {"log10_prefactor_per_second_at_250_C": 19.0, "log10_rate_constant_per_second": {"r²SCAN+rVV10": [7.0, 9.3, 10.9], "rev-vdW-DF2": [9.2, 11.1, 12.3], "optB88-vdW": [4.8, 7.5, 9.3], "HSE06-D3(BJ)": [5.7, 8.3, 10.0], "ωB97M-V": [5.8, 8.4, 10.0], "spread": [4.4, 3.6, 3.0]}}}, "fastest_reaction_by_r²SCAN+rVV10_at_250_C": {"equation": "N–H* + Mo(NtBu)₂(NMe₂)₂ → N–Mo(NtBu)₂(NMe₂)* + HNMe₂", "sort": "exchange of its NMe₂ with the face's N–H", "lengths_at_its_top_Å": {"N–H, parting": 1.27, "H–N, forming": 1.35, "Mo–N, forming": 2.37}, "barrier_eV": {"r²SCAN+rVV10": 0.69, "rev-vdW-DF2": 0.7, "optB88-vdW": 0.73, "HSE06-D3(BJ)": 0.72, "ωB97M-V": 0.79, "spread": "0.10 eV (14%)"}, "reaction_energy_with_the_by_product_in_the_gas_eV": {"r²SCAN+rVV10": -0.75, "rev-vdW-DF2": -0.62, "optB88-vdW": -0.9, "HSE06-D3(BJ)": -1.0, "ωB97M-V": -0.89, "spread": "0.38 eV (51%)"}, "desorption_barrier_of_the_by_product_eV": "The products lie under 0.1 eV higher apart than where the path ended, which may be a strained state.", "vibrations": "calculated", "log10_prefactor_per_second_at_250_C": 10.0}, "log10_rate_of_the_fastest_reaction_per_site_per_second": {"r²SCAN+rVV10": [-0.4, -1.3, -1.9], "rev-vdW-DF2": [-2.8, -3.2, -3.5], "optB88-vdW": [1.2, 0.1, -0.8], "HSE06-D3(BJ)": [0.5, -0.6, -1.3], "ωB97M-V": [-0.4, -1.3, -1.9], "spread": [4.0, 3.3, 2.7]}, "other_reactions": [{"equation": "Mo(NtBu)₂(NMe₂)₂ → MoC₁₂H₃₀N₄*, with new covalent bonds, with further changes of bonds", "doubts": ["Some of these results are doubtful; see the notes after them."], "r²SCAN+rVV10": {"reaction_energy_eV": -1.83}, "notes_on_the_results": {"doubts": ["Bonds other than its own changed too, and the energies include that.", "Its reaction energy is that of a lower form of the product, to which no way was calculated."]}}, {"equation": "N–H* + Mo(NtBu)₂(NMe₂)₂ → N–Mo(NtBu)(NHtBu)(NMe₂)₂*", "r²SCAN+rVV10": {"reaction_energy_eV": -0.72}, "notes_on_the_results": {"doubts": ["At 250 °C its product mostly falls back.", "A path with a saddle 0.32 eV lower was passed over, for its poorer product or its other stages."]}}]}}, "inhibitor_on_the_clean_surfaces": {"W(110)": {"cell": "1.13 nm², 64 atoms before the gas, 3×3 k-points and 510 eV", "whole_molecule": {"held_by": "2 bonds between its N and the face's W", "shortest_distances_Å": {"its N to the face's W": 2.38}, "its_most_stretched_bond": "Si–N, by 5%", "bader_charge_of_the_bound_molecule_e": -0.11, "binding_energy_eV": {"r²SCAN+rVV10": -1.95, "rev-vdW-DF2": -1.6, "optB88-vdW": -1.61, "spread": "0.35 eV (18%)"}, "vibrations": "calculated", "desorption": {"log10_prefactor_per_second_at_250_C": 20.9, "log10_rate_constant_per_second": {"r²SCAN+rVV10": [-1.4, 2.9, 5.7], "rev-vdW-DF2": [2.7, 6.2, 8.5], "optB88-vdW": [2.5, 6.1, 8.4], "spread": [4.1, 3.3, 2.8]}}}, "fastest_reaction_by_r²SCAN+rVV10_at_250_C": {"equation": "SiMe₂(NMe₂)₂ → C₆H₁₇N₂Si* + H*, by C–H scission", "sort": "scission of one of its C–H bonds", "lengths_at_its_top_Å": {"C–H, parting": 1.41}, "bader_charge_of_the_gas's_atoms_at_its_end_e": -0.96, "barrier_eV": {"r²SCAN+rVV10": 0.21, "rev-vdW-DF2": 0.23, "optB88-vdW": 0.34, "spread": "0.13 eV (62%)"}, "top_eV": {"r²SCAN+rVV10": -1.74, "rev-vdW-DF2": -1.37, "optB88-vdW": -1.27, "spread": "0.47 eV (27%)"}, "vibrations": "calculated and estimated", "log10_prefactor_per_second_at_250_C": 12.4}, "log10_rate_of_the_fastest_reaction_per_site_per_second": {"r²SCAN+rVV10": [5.3, 5.3, 5.2], "rev-vdW-DF2": [5.3, 5.3, 5.2], "optB88-vdW": [5.3, 5.3, 5.2], "spread": [0.0, 0.0, 0.0]}, "other_reactions": [{"equation": "SiMe₂(NMe₂)₂ → SiMe₂(NMe₂)* + NMe₂*", "doubts": ["Some of these results are doubtful; see the notes after them."], "notes_on_the_results": {"doubts": ["On its path the molecule comes near its periodic image, so the values include that contact.", "Its reaction energy is that of a lower form of the product, to which no way was calculated."]}}]}, "Si₃N₄": {"cell": "1.16 nm², 105 atoms before the gas, 1×1 k-points and 510 eV", "whole_molecule": {"held_by": "1 hydrogen bond between its N and the face's H", "shortest_distances_Å": {"its N to the face's H": 2.31}, "bader_charge_of_the_bound_molecule_e": 0.0, "binding_energy_eV": {"r²SCAN+rVV10": -0.75, "rev-vdW-DF2": -0.66, "optB88-vdW": -0.92, "HSE06-D3(BJ)": -0.81, "ωB97M-V": -0.87, "spread": "0.26 eV (35%)"}, "vibrations": "calculated", "desorption": {"log10_prefactor_per_second_at_250_C": 18.2, "log10_rate_constant_per_second": {"r²SCAN+rVV10": [10.6, 12.0, 13.0], "rev-vdW-DF2": [11.7, 12.9, "at once"], "optB88-vdW": [8.6, 10.4, 11.7], "HSE06-D3(BJ)": [9.9, 11.5, 12.5], "ωB97M-V": [9.2, 11.0, 12.1], "spread": [3.1, 2.5, null]}}}, "fastest_reaction_by_r²SCAN+rVV10_at_250_C": {"equation": "N–H* + SiMe₂(NMe₂)₂ → N–SiMe₂(NMe₂)* + HNMe₂", "sort": "exchange of its NMe₂ with the face's N–H", "lengths_at_its_top_Å": {"N–H, parting": 1.69, "H–N, forming": 1.07, "Si–N, forming": 2.45}, "barrier_eV": {"r²SCAN+rVV10": 1.43, "rev-vdW-DF2": 1.38, "optB88-vdW": 1.43, "HSE06-D3(BJ)": 1.43, "ωB97M-V": 1.49, "spread": "0.11 eV (8%)"}, "top_eV": {"r²SCAN+rVV10": 0.68, "rev-vdW-DF2": 0.72, "optB88-vdW": 0.5, "HSE06-D3(BJ)": 0.61, "ωB97M-V": 0.62, "spread": "0.22 eV (32%)"}, "reaction_energy_with_the_by_product_in_the_gas_eV": {"r²SCAN+rVV10": -0.47, "rev-vdW-DF2": -0.41, "optB88-vdW": -0.56, "HSE06-D3(BJ)": -0.62, "ωB97M-V": -0.55, "spread": "0.21 eV (45%)"}, "desorption_barrier_of_the_by_product_eV": {"r²SCAN+rVV10": 0.43, "rev-vdW-DF2": 0.41, "optB88-vdW": 0.52, "HSE06-D3(BJ)": 0.48, "ωB97M-V": 0.45, "spread": "0.11 eV (26%)"}, "vibrations": "calculated", "log10_prefactor_per_second_at_250_C": 11.3}, "log10_rate_of_the_fastest_reaction_per_site_per_second": {"r²SCAN+rVV10": [-10.9, -9.2, -8.0], "rev-vdW-DF2": [-11.4, -9.6, -8.3], "optB88-vdW": [-8.8, -7.5, -6.6], "HSE06-D3(BJ)": [-10.1, -8.6, -7.5], "ωB97M-V": [-10.3, -8.7, -7.6], "spread": [2.6, 2.1, 1.7]}}}, "inhibitor_layers": {"W(110)": {"form": "a layer of SiC₄H₁₂N and C₂H₆N from SiMe₂(NMe₂)₂, held by Si–W and N–W bonds (SiMe₂(NMe₂)₂ → SiC₄H₁₂N* + C₂H₆N*)", "molecules_in_the_cell": 2, "molecules_per_nm2": 1.3, "height_Å": 4.6, "bonds_to_the_face_of_its_largest_fragment": {"Si–W": {"for_each_molecule": 2.0, "mean_Å": 2.73}, "N–W": {"for_each_molecule": 1.0, "mean_Å": 2.28}}, "share_of_the_face_hidden_from_above": 0.83, "widest_opening_from_above_Å": 2.0, "widest_opening_with_one_missing_Å": 6.2, "energy_of_adding_the_first_eV": {"r²SCAN+rVV10": -3.34, "rev-vdW-DF2": -3.0, "optB88-vdW": -2.93, "spread": "0.41 eV (12%)"}, "loss_by_heat": {"equation": "C₄H₁₂NSi* → CH₃* + C₃H₉NSi*", "doubts": ["Only the scission of one of each molecule's Si–C bonds was searched. Its other bonds may part far sooner.", "Some of these results are doubtful; see the notes after them."], "top_eV": {"r²SCAN+rVV10": 0.74, "rev-vdW-DF2": 0.73, "optB88-vdW": 0.76, "spread": "0.03 eV (4%)"}, "reaction_energy_eV": {"r²SCAN+rVV10": 0.48, "rev-vdW-DF2": 0.46, "optB88-vdW": 0.49, "spread": "0.03 eV (6%)"}, "vibrations": "calculated and estimated", "log10_rate_of_crossing_its_top_per_molecule_per_second": {"r²SCAN+rVV10": [4.2, 5.9, 7.0], "rev-vdW-DF2": [4.4, 6.0, 7.1], "optB88-vdW": [4.0, 5.7, 6.9], "spread": [0.4, 0.3, 0.2]}, "notes_on_the_results": {"doubts": ["By r²SCAN+rVV10 at 250 °C its product mostly falls back, so its rate of crossing is an upper limit on its decomposing by this path.", "In C₄H₁₂NSi* → CH₃* + C₃H₉NSi* nothing was followed to the gas. Its products lie where the path ended, which may be far above their lowest places. So the molecule may decompose nearly as fast as it crosses that top."]}}}, "Si₃N₄": {"no_layer": "No layer was built, since by r²SCAN+rVV10 the whole molecule leaves within a second even at 100 °C, and no reaction that was found would leave a lasting product within an hour at 1 kPa and up to 400 °C."}}, "precursor_on_a_full_layer": {"W(110)": {"note": "These take the layer as given, though r²SCAN+rVV10 doesn't show it to stay at 150 or 250 or 350 °C.", "cell": "1.48 nm², with 138 atoms in the slab and its layer, 2×2 k-points and a cutoff of 510 eV", "not_searched": ["The clean face's reaction Mo(NtBu)₂(NMe₂)₂ → C₁₂H₂₉MoN₄* + H*, by C–H scission wasn't searched here."], "whole_molecule": {"held_by": "no bond or hydrogen bond, going by distances", "shortest_distances_Å": {"its H to an inhibitor's H": 2.11}, "height_of_its_Mo_above_the_undisturbed_layer's_highest_heavy_atom_Å": 3.9, "bader_charge_of_the_bound_molecule_e": 0.0, "binding_energy_eV": {"r²SCAN+rVV10": -0.78, "rev-vdW-DF2": -0.65, "optB88-vdW": -0.98, "spread": "0.33 eV (42%)"}, "vibrations": "estimated", "desorption": {"log10_rate_constant_per_second": {"r²SCAN+rVV10": [11.8, "at once", "at once"], "rev-vdW-DF2": ["at once", "at once", "at once"], "optB88-vdW": [9.3, 11.3, 12.7]}}}, "fastest_reaction_by_r²SCAN+rVV10_at_250_C": {"equation": "Mo(NtBu)₂(NMe₂)₂ → Mo(NtBu)₂(NMe₂)* + NMe₂*", "doubts": ["Some of these results are doubtful; see the notes after them."], "sort": "scission of its Mo–NMe₂ bond", "lengths_at_its_top_Å": {"Mo–N, parting": 2.94}, "barrier_eV": {"r²SCAN+rVV10": 3.2, "rev-vdW-DF2": 3.47, "optB88-vdW": 3.55, "spread": "0.35 eV (11%)"}, "top_eV": {"r²SCAN+rVV10": 2.42, "rev-vdW-DF2": 2.82, "optB88-vdW": 2.57, "spread": "0.40 eV (17%)"}, "reaction_energy_eV": {"r²SCAN+rVV10": 0.14, "rev-vdW-DF2": 0.48, "optB88-vdW": 0.08, "spread": "0.40 eV (286%)"}, "vibrations": "estimated", "log10_prefactor_per_second_at_250_C": 11.1, "notes_on_the_results": {"doubts": ["Its product has a MoC₁₀H₂₄N₃ with no bond to the face or the layer. Whether that would stay wasn't calculated.", "The search moved inhibitors by up to 2.6 Å across the face, and the energies include that. No barrier to those moves was calculated, so the layer may block more than this shows."]}}, "log10_rate_of_the_fastest_reaction_per_site_per_second": {"r²SCAN+rVV10": [-33.0, -27.6, -23.9], "rev-vdW-DF2": [-37.7, -31.4, -27.1], "optB88-vdW": [-34.8, -29.0, -25.1], "spread": [4.7, 3.8, 3.2]}, "other_reactions": [{"equation": "[C₄H₁₂NSi]* + Mo(NtBu)₂(NMe₂)₂ → NMe₂* + [C₄H₁₂NSi]Mo(NtBu)₂(NMe₂)*, where the inhibitor's group is in square brackets", "doubts": ["Its way in between the inhibitors wasn't followed all the way from the gas, and may have a higher point."], "r²SCAN+rVV10": {"top_eV": 2.7, "reaction_energy_eV": 0.28}}]}}, "precursor_on_a_layer_with_one_molecule_missing": {"W(110)": {"note": "These take the layer as given, though r²SCAN+rVV10 doesn't show it to stay at 150 or 250 or 350 °C.", "cell": "1.48 nm², with 111 atoms in the slab and its layer, 2×2 k-points and a cutoff of 510 eV", "not_searched": ["No further reaction was searched, since in the learned potential the precursor reacts freely with the face itself."], "whole_molecule": {"held_by": "no bond or hydrogen bond, going by distances", "shortest_distances_Å": {"its H to the face's W": 2.46}, "height_of_its_Mo_above_the_undisturbed_layer's_highest_heavy_atom_Å": 2.1, "bader_charge_of_the_bound_molecule_e": -0.06, "binding_energy_eV": {"r²SCAN+rVV10": -1.12, "rev-vdW-DF2": -0.92, "optB88-vdW": -1.25, "spread": "0.33 eV (29%)"}, "vibrations": "estimated", "desorption": {"log10_prefactor_per_second_at_250_C": 19.7, "log10_rate_constant_per_second": {"r²SCAN+rVV10": [7.6, 10.0, 11.5], "rev-vdW-DF2": [10.0, 11.9, "at once"], "optB88-vdW": [6.2, 8.8, 10.5], "spread": [3.8, 3.1, null]}}}, "fastest_reaction_by_r²SCAN+rVV10_at_250_C": {"equation": "Mo(NtBu)₂(NMe₂)₂ → Mo(NtBu)₂(NMe₂)* + NMe₂*", "doubts": ["Some of these results are doubtful; see the notes after them."], "sort": "scission of its Mo–NMe₂ bond", "lengths_at_its_top_Å": {"Mo–N, parting": 3.26}, "barrier_eV": "Its top lies below the bound state that is given.", "top_eV": {"r²SCAN+rVV10": -3.47, "rev-vdW-DF2": -2.77, "optB88-vdW": -2.99, "spread": "0.70 eV (20%)"}, "reaction_energy_eV": {"r²SCAN+rVV10": -4.11, "rev-vdW-DF2": -3.37, "optB88-vdW": -3.57, "spread": "0.74 eV (18%)"}, "vibrations": "estimated", "notes_on_the_results": {"doubts": ["Its saddle wasn't followed down to the reactants and the products.", "The search moved inhibitors by up to 2.9 Å across the face, and the energies include that. No barrier to those moves was calculated, so the layer may block more than this shows."]}}, "log10_rate_of_the_fastest_reaction_per_site_per_second": {"r²SCAN+rVV10": [4.2, 4.1, 4.1], "rev-vdW-DF2": [4.2, 4.1, 4.1], "optB88-vdW": [4.2, 4.1, 4.1], "spread": [0.0, 0.0, 0.0]}}}, "comparison": {"about": "These are calculated steps on ideal slabs, and no forecast of whether or where a film grows, even where the methods agree. A rule that we built on such steps called 22 of 50 published cases of selective deposition rightly (44%), where always saying “no selectivity” gets 25. What follows comes from the same states as the rates above. The precursor's uptake is how often an empty site gains it for at least a second. Where the bound molecule stays that long, every collision is assumed to count, less any that a calculated saddle before that state turns back. Otherwise it's the collisions times the chance of its likeliest reaction that leaves its central atom there. It has a range where a product can fall back or carry that atom off, or where the whole molecule, if it ignored its neighbours, would fill most sites but leaves within a second, as the further step that uses that state up takes a second or no time. Where r²SCAN+rVV10 has a by-product leave within that second, its calculated exit is the further step, and gives no range. By our own criterion the inhibitor stays where a lone molecule takes the layer's form within 100 s at 100 Pa, and then can't return to the gas within a second. A form that loses an H to a metal, or an acidic one to a bare metallic nitride's N or a metal's adsorbed O (whose hop to the metal is assumed), stays instead unless it's over 0.2 eV uphill in free energy, with that H adsorbed or gone as H₂ at 0.1 Pa, and always where we lack the H's energy. The layer is then taken to be complete, unless heat removes one of its molecules, or takes one over the top of a scission on a metal (other than a β hydrogen's), within a second, which may only thin it, and the precursor then has no rate. Nor has it where a form that wouldn't last crosses such a top, or loses one of two fragments other than H, sooner than it returns to the gas. Otherwise, where no form stays the surface is taken to be clean, though a few molecules may still break there, and where only another form does, whose layer wasn't calculated, the precursor has no rate. A layer is full by our own cut-off on what a further molecule gains, and a missing molecule's site is as it was before the inhibitor came. Further bonds, cross-links and reactions of a molecule's leftover ligands are left out, and only a few sorts of loss were searched. A form that has given off a by-product is assumed not to return, though on a hydroxylated oxide it might, by taking a neighbouring OH's proton.", "the_inhibitor's_fate": {"W(110)": {"note": "These leave out a possible way of decomposing, which wasn't searched.", "r²SCAN+rVV10": ["thins or decomposes", "thins or decomposes", "thins or decomposes"], "rev-vdW-DF2": ["thins or decomposes", "thins or decomposes", "thins or decomposes"], "optB88-vdW": ["thins or decomposes", "thins or decomposes", "thins or decomposes"]}, "Si₃N₄": {"r²SCAN+rVV10": ["reacts too slowly to stay", "reacts too slowly to stay", "reacts too slowly to stay"], "rev-vdW-DF2": ["reacts too slowly to stay", "reacts too slowly to stay", "reacts too slowly to stay"], "optB88-vdW": ["reacts too slowly to stay", "reacts too slowly to stay", "reacts too slowly to stay"], "HSE06-D3(BJ)": ["reacts too slowly to stay", "reacts too slowly to stay", "reacts too slowly to stay"], "ωB97M-V": ["reacts too slowly to stay", "reacts too slowly to stay", "reacts too slowly to stay"]}}, "log10_of_the_precursor's_uptake_on_W(110)_over_that_on_Si₃N₄": {"without the inhibitor": {"r²SCAN+rVV10": [4.6, 5.5, 6.0], "rev-vdW-DF2": [6.9, 7.3, 7.6], "optB88-vdW": [2.8, 4.0, 4.8], "spread": [4.1, 3.3, 2.8]}}, "at_250_C": {"the inhibitor": "By r²SCAN+rVV10, on W(110) the inhibitor thins or decomposes, and on Si₃N₄ it reacts too slowly to stay. On W(110) heat breaks up a better-held molecule of the layer in very roughly 10^-6 s (C₄H₁₂NSi* → CH₃* + C₃H₉NSi*, +0.5 eV), though its fragments may rejoin. What that leaves can differ from the calculated gap.", "without the inhibitor": "By r²SCAN+rVV10, on W(110) the precursor binds by 5.6 eV and stays, and is assumed to be taken up at every collision, which is an upper limit, as any barrier on its way in is left out. On Si₃N₄ the precursor is taken up by reacting (N–H* + Mo(NtBu)₂(NMe₂)₂ → N–Mo(NtBu)₂(NMe₂)* + HNMe₂), at about 10^-1 s⁻¹. Its calculated uptake is at least tenfold faster on W(110) by all 3 methods. It's over 1 s⁻¹ on both by optB88-vdW."}}, "run_times": {"about": "Measured hours of all the calculations that this pair draws on, most of which other records share. A card is a GPU.", "programs": ["dft", "dft", "PET-MAD-S 1.6.0", "dft-python", "simple-dftd3 1.7"], "r²SCAN+rVV10": {"core_hours": 2313.66}, "rev-vdW-DF2": {"core_hours": 169.03}, "optB88-vdW": {"core_hours": 165.54}, "HSE06-D3(BJ)": {"core_hours": 2.07, "card_hours": 0.1}, "ωB97M-V": {"core_hours": 0.23, "card_hours": 0.33}, "searches, and other runs": {"core_hours": 576.35, "card_hours": 0.22}}}